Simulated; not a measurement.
{"material": "amorphous SiO₂/largely crystalline HfO₂ with an oxide layer of 75% W and 25% Rb", "family": "dipole layers between amorphous silica and largely crystalline hafnia", "design": {"dopant": "W", "codopant": "Rb", "share": 25}, "added_cations_1e14_per_cm2": {"Rb": 1.81, "W": 5.44}, "method": "Learned potentials made this structure. NEP89 quenched the two films, and PET-MAD relaxed them, and then, with every mass set to 25 u, melted the middle of the stack at 5000 K, held it at 3200 K for 4.5 ps, cooled it to 1400 K in 9 ps and then to 100 K, and relaxed it. r²SCAN at 500 eV (PAW, Γ point, dipole correction) then relaxed it for up to 12 steps, towards 0.12 eV/Å. Atoms tagged 0 stayed where the potentials put them, and those tagged 2 moved as one body. The undoped stacks' and crystalline oxides' values were calculated beforehand in the DFT code, with the same PAW files. A threshold shift is the vacuum step of a blank, which is the same stack with a layer of HfO₂, less this stack's.", "check_against_measurements": "This method missed its check: for six elements, differences between mean shifts were 0.32 V off, where 0.25 was allowed and predicting no change gives 0.44. That supports a large change's direction, and not its size. The other quantities are unchecked. No measured shift was compared for Rb. No measured shift was compared for W.", "limits": "There is no silicon channel, gate metal or fixed charge, and the layer was put at the interface by hand. The potentials have no explicit long-range electrostatics. PET-MAD's energies favour large dipoles more than r²SCAN's do, so it probably exaggerates differences between layers. The slab's free faces can set its gap. The melt's height is fixed by an assumed volume for each oxide, which the added thickness mostly repeats.", "note": "This is one small glass. Its step scatters from glass to glass by 0.6 to 1.2 V, depending on the layer, so only the mean of many is a prediction. A state's shares are as the DFT code divides it among the atoms, and another division would give other shares.", "zero_of_the_shifts": "The blank only adds HfO₂ to HfO₂, which should shift nothing, yet its vacuum step lies 0.26 ± 0.05 V from that of the stack with no layer, for an unknown cause. So the zero of these shifts is unsure by about that much, and those from the blank were mostly more negative than the measured ones.", "threshold_shift_of_all_cells_V": {"mean": -0.943, "standard_error": 0.091, "cells": 125, "mean_from_the_stack_with_no_layer": -0.665}, "r2SCAN": {"vacuum_step_hafnia_less_silica_eV": -1.104, "slab_gap_eV": 2.334, "highest_filled_state_shares": {"O": 0.93, "Si": 0.05, "Hf": 0.0, "W": 0.0, "Rb": 0.02}, "lowest_empty_state_shares": {"O": 0.43, "Si": 0.01, "Hf": 0.02, "W": 0.54, "Rb": 0.0}, "threshold_shift_V": -0.262, "largest_force_left_eV_per_angstrom": 0.234, "dopants": {"Rb": {"effective_coordination_number": 4.97, "oxygen_bond_angstrom": 2.892, "share_of_its_oxygens_on_Si": 0.7, "share_of_its_oxygens_on_Hf": 0.2}, "W": {"effective_coordination_number": 4.4, "oxygen_bond_angstrom": 1.822, "share_of_its_oxygens_on_Si": 0.04, "share_of_its_oxygens_on_Hf": 0.75}}, "Si_O_Si_bridges": 46, "oxygens_on_one_Si": 4, "O_O_bonds": 0}, "structure_from_the_learned_potentials": {"cell_angstrom": [10.5, 10.5, 30.0], "elements": "O O O O O Si Si O Si Si Si Si O O O O O O Si O O O Si O Si Si O Si Si O O O O O O Si O O O O Si O O O O Si Si Si O O O Si Si Si O O O O O O O Si O O O Si O O Si Si O O Hf O O O Hf Hf O O O O Hf O O Hf O O Hf O Hf O O O Hf O O O O O Hf Hf O O O O O O O Hf O O O O O O O Hf Hf Hf Hf O O O O O Hf O O Hf Hf O O Hf Hf O O Hf Hf O Hf Hf O O O O O O W O Rb O W W O W O W O W O O O O O Rb O O O O O", "tags": "000111011101001011000011101100111010001100010100101011000010011110001111122112112121112111222211122221122222211211121122211122222212112112111221111111111111111111111111111", "positions_angstrom": [[0.65, 7.372, 8.456], [7.923, 1.244, 8.685], [8.606, 9.774, 5.672], [2.466, 3.061, 12.835], [2.472, 6.462, 10.943], [8.115, 6.467, 9.746], [7.054, 9.508, 6.115], [6.94, 6.139, 10.822], [8.106, 2.828, 9.035], [6.099, 4.735, 10.774], [3.577, 5.791, 7.047], [3.242, 9.782, 12.515], [9.646, 9.429, 7.98], [1.666, 3.479, 5.12], [8.909, 7.848, 9.962], [0.365, 2.667, 7.218], [0.32, 4.298, 11.951], [2.027, 5.69, 13.363], [6.63, 6.561, 6.85], [2.725, 1.775, 6.742], [2.504, 6.864, 6.448], [7.392, 6.573, 8.295], [2.616, 2.544, 11.301], [2.706, 9.91, 10.942], [7.002, 3.057, 12.809], [6.426, 0.661, 8.422], [5.744, 0.465, 9.87], [9.506, 4.008, 11.091], [10.016, 9.482, 6.412], [9.395, 3.806, 5.348], [9.433, 2.83, 9.98], [9.195, 5.314, 10.16], [4.835, 10.164, 12.292], [0.58, 0.2, 6.229], [6.572, 1.623, 12.174], [1.262, 1.297, 7.232], [8.175, 3.65, 7.66], [7.003, 2.709, 5.421], [6.871, 3.58, 9.871], [4.675, 5.119, 10.223], [0.353, 3.848, 6.072], [1.536, 0.612, 8.66], [5.041, 6.431, 7.139], [4.103, 1.955, 11.147], [3.737, 4.37, 6.301], [1.91, 7.071, 12.4], [5.783, 1.675, 5.73], [3.136, 2.977, 5.736], [8.438, 3.597, 12.263], [4.432, 2.27, 5.003], [1.364, 1.537, 11.034], [7.929, 3.869, 6.074], [3.08, 5.276, 10.054], [1.473, 0.137, 10.204], [6.676, 9.743, 7.688], [6.801, 7.912, 5.945], [5.627, 1.62, 7.365], [6.175, 0.134, 5.289], [3.02, 8.217, 12.899], [0.434, 5.36, 6.688], [0.163, 8.031, 5.995], [10.176, 8.504, 9.189], [0.267, 9.559, 10.273], [5.952, 4.183, 12.296], [0.447, 7.614, 12.443], [0.928, 6.899, 6.901], [2.892, 5.455, 8.479], [7.207, 5.324, 5.963], [5.32, 0.902, 11.377], [1.371, 4.241, 13.199], [2.434, 3.818, 10.347], [0.756, 3.487, 14.491], [8.463, 0.062, 20.786], [1.531, 0.19, 22.984], [10.276, 8.296, 24.994], [6.862, 6.669, 21.395], [7.011, 7.978, 19.464], [3.278, 1.607, 23.467], [2.461, 1.097, 19.131], [1.718, 6.494, 19.284], [6.78, 0.237, 24.939], [10.294, 6.161, 21.111], [10.276, 6.856, 23.47], [5.053, 7.27, 19.64], [7.094, 3.049, 14.432], [8.353, 5.213, 20.848], [5.027, 7.97, 23.18], [3.235, 1.492, 21.39], [1.562, 0.153, 20.759], [3.648, 4.24, 20.716], [5.028, 9.443, 24.569], [8.539, 5.442, 22.984], [3.278, 0.238, 24.94], [8.525, 7.968, 23.182], [2.141, 1.839, 14.972], [1.129, 8.772, 20.095], [1.461, 3.432, 20.062], [6.774, 8.296, 24.997], [5.027, 2.721, 23.177], [6.779, 5.486, 24.939], [5.028, 4.193, 24.568], [1.721, 5.245, 20.851], [8.384, 6.418, 19.23], [10.281, 5.487, 24.944], [3.278, 5.488, 24.942], [3.279, 8.298, 24.995], [8.539, 0.19, 22.984], [1.53, 5.44, 22.985], [10.28, 0.236, 24.942], [7.136, 2.592, 19.495], [8.744, 3.403, 20.352], [8.528, 2.719, 23.182], [3.401, 9.47, 20.926], [3.2, 6.687, 21.344], [8.949, 8.749, 19.998], [1.527, 7.968, 23.184], [0.874, 2.753, 16.915], [3.125, 8.044, 19.537], [3.276, 6.858, 23.469], [6.775, 6.857, 23.47], [1.528, 9.443, 24.57], [4.747, 9.908, 18.802], [6.436, 4.459, 20.184], [5.007, 2.056, 19.554], [5.033, 0.194, 22.984], [10.28, 3.046, 24.991], [8.528, 9.442, 24.569], [6.776, 3.047, 24.993], [1.531, 2.719, 23.18], [1.53, 4.192, 24.569], [10.276, 7.315, 19.249], [3.28, 3.046, 24.994], [6.805, 1.471, 21.353], [5.066, 5.69, 20.893], [6.777, 1.609, 23.468], [8.004, 0.885, 19.109], [6.588, 9.487, 20.775], [8.531, 4.192, 24.569], [5.003, 0.299, 20.774], [10.378, 5.246, 17.994], [6.174, 7.666, 15.774], [10.279, 1.605, 23.468], [5.029, 5.443, 22.983], [2.513, 9.07, 17.738], [1.822, 5.367, 16.114], [7.186, 5.817, 15.9], [9.185, 4.347, 15.67], [0.246, 0.281, 18.604], [3.139, 2.742, 19.513], [5.473, 4.04, 16.466], [9.467, 9.793, 13.316], [7.301, 8.32, 14.492], [4.609, 10.469, 17.047], [0.885, 9.808, 17.324], [4.711, 9.126, 15.879], [3.758, 5.013, 16.29], [3.315, 3.382, 15.311], [7.232, 4.045, 16.047], [7.7, 3.349, 17.613], [0.328, 4.366, 16.528], [3.307, 3.526, 17.974], [4.545, 6.174, 15.199], [6.836, 8.258, 17.554], [3.868, 5.992, 17.748], [3.204, 0.953, 16.48], [8.727, 6.384, 13.371], [5.961, 0.979, 16.775], [10.284, 0.938, 21.316], [0.76, 0.195, 15.759], [10.364, 8.324, 17.39], [2.61, 0.387, 13.552]]}, "structure_after_r2SCAN": {"cell_angstrom": [10.5, 10.5, 30.0], "elements": "O O O O O Si Si O Si Si Si Si O O O O O O Si O O O Si O Si Si O Si Si O O O O O O Si O O O O Si O O O O Si Si Si O O O Si Si Si O O O O O O O Si O O O Si O O Si Si O O Hf O O O Hf Hf O O O O Hf O O Hf O O Hf O Hf O O O Hf O O O O O Hf Hf O O O O O O O Hf O O O O O O O Hf Hf Hf Hf O O O O O Hf O O Hf Hf O O Hf Hf O O Hf Hf O Hf Hf O O O O O O W O Rb O W W O W O W O W O O O O O Rb O O O O O", "tags": "000111011101001011000011101100111010001100010100101011000010011110001111122112112121112111222211122221122222211211121122211122222212112112111221111111111111111111111111111", "positions_angstrom": [[0.65, 7.372, 8.456], [7.923, 1.244, 8.685], [8.606, 9.774, 5.672], [2.712, 3.22, 12.581], [2.446, 6.131, 11.011], [8.083, 6.43, 9.767], [7.054, 9.508, 6.115], [6.872, 6.081, 10.788], [8.127, 2.819, 9.026], [6.092, 4.65, 10.779], [3.577, 5.791, 7.047], [3.252, 9.56, 12.385], [9.646, 9.429, 7.98], [1.666, 3.479, 5.12], [8.882, 7.821, 9.958], [0.365, 2.667, 7.218], [0.359, 4.16, 11.933], [1.857, 5.583, 13.476], [6.63, 6.561, 6.85], [2.725, 1.775, 6.742], [2.504, 6.864, 6.448], [7.392, 6.573, 8.295], [2.66, 2.462, 11.175], [2.701, 9.749, 10.83], [7.023, 2.895, 12.722], [6.426, 0.661, 8.422], [5.748, 0.324, 9.828], [9.523, 3.959, 11.093], [10.016, 9.482, 6.412], [9.395, 3.806, 5.348], [9.468, 2.822, 9.94], [9.172, 5.292, 10.212], [4.839, 9.992, 12.199], [0.58, 0.2, 6.229], [6.596, 1.47, 12.062], [1.262, 1.297, 7.232], [8.175, 3.65, 7.66], [7.003, 2.709, 5.421], [6.889, 3.521, 9.872], [4.648, 4.904, 10.217], [0.353, 3.848, 6.072], [1.536, 0.612, 8.66], [5.041, 6.431, 7.139], [4.115, 1.799, 11.049], [3.737, 4.37, 6.301], [1.885, 6.877, 12.38], [5.783, 1.675, 5.73], [3.136, 2.977, 5.736], [8.465, 3.479, 12.253], [4.432, 2.27, 5.003], [1.408, 1.422, 11.092], [7.929, 3.869, 6.074], [3.065, 5.063, 10.003], [1.47, 0.074, 10.188], [6.676, 9.743, 7.688], [6.801, 7.912, 5.945], [5.627, 1.62, 7.365], [6.175, 0.134, 5.289], [3.05, 8.002, 12.79], [0.434, 5.36, 6.688], [0.163, 8.031, 5.995], [10.152, 8.479, 9.184], [0.223, 9.549, 10.263], [5.978, 4.05, 12.287], [0.465, 7.516, 12.306], [0.928, 6.899, 6.901], [2.892, 5.455, 8.479], [7.207, 5.324, 5.963], [5.313, 0.76, 11.317], [1.452, 4.05, 13.154], [2.42, 3.574, 10.043], [0.91, 3.055, 14.322], [8.55, -0.627, 20.566], [1.608, -0.563, 22.769], [10.352, 7.542, 24.779], [6.934, 5.953, 21.196], [7.073, 7.313, 19.22], [3.355, 0.854, 23.253], [2.528, 0.449, 18.89], [1.717, 5.714, 19.082], [6.857, -0.516, 24.724], [10.344, 5.467, 20.931], [10.353, 6.102, 23.256], [5.154, 6.587, 19.456], [7.065, 2.693, 14.336], [8.414, 4.532, 20.633], [5.104, 7.217, 22.966], [3.314, 0.752, 21.162], [1.669, -0.59, 20.505], [3.714, 3.53, 20.56], [5.105, 8.69, 24.354], [8.616, 4.688, 22.77], [3.355, -0.516, 24.726], [8.602, 7.214, 22.968], [2.159, 1.32, 15.0], [1.214, 8.017, 19.864], [1.527, 2.688, 19.922], [6.851, 7.543, 24.782], [5.104, 1.968, 22.962], [6.856, 4.733, 24.725], [5.105, 3.44, 24.353], [1.769, 4.509, 20.67], [8.435, 5.75, 19.005], [10.358, 4.733, 24.729], [3.355, 4.735, 24.727], [3.356, 7.544, 24.78], [8.616, -0.563, 22.77], [1.607, 4.687, 22.77], [10.357, -0.518, 24.727], [7.212, 1.905, 19.321], [8.79, 2.702, 20.224], [8.605, 1.966, 22.967], [3.512, 8.75, 20.53], [3.257, 5.96, 21.108], [9.021, 8.073, 19.776], [1.604, 7.215, 22.969], [0.928, 1.997, 16.673], [3.172, 7.186, 19.222], [3.353, 6.105, 23.255], [6.852, 6.104, 23.256], [1.605, 8.69, 24.355], [5.001, 9.425, 18.496], [6.504, 3.801, 19.907], [5.07, 1.415, 19.344], [5.11, -0.559, 22.769], [10.357, 2.293, 24.777], [8.605, 8.688, 24.355], [6.853, 2.294, 24.778], [1.608, 1.965, 22.965], [1.607, 3.439, 24.354], [10.324, 6.63, 19.082], [3.357, 2.293, 24.779], [6.877, 0.766, 21.135], [5.147, 4.988, 20.689], [6.854, 0.856, 23.254], [8.091, 0.211, 18.892], [6.67, 8.789, 20.555], [8.608, 3.439, 24.354], [5.08, -0.417, 20.524], [10.393, 4.337, 17.996], [6.185, 7.076, 15.551], [10.356, 0.852, 23.253], [5.106, 4.69, 22.768], [2.629, 8.411, 17.548], [1.8, 4.786, 16.129], [7.304, 5.301, 15.866], [9.26, 3.759, 15.586], [0.329, -0.484, 18.411], [3.215, 2.066, 19.331], [5.527, 3.59, 16.527], [8.894, 9.398, 12.667], [7.302, 7.696, 14.254], [4.874, 9.968, 16.765], [0.972, 9.035, 17.138], [4.811, 8.61, 15.602], [3.786, 4.473, 16.246], [3.373, 2.923, 15.231], [7.267, 3.535, 16.002], [7.808, 2.731, 17.485], [0.375, 3.669, 16.458], [3.356, 3.021, 17.858], [4.569, 5.568, 15.088], [6.874, 7.668, 17.324], [3.796, 5.654, 17.607], [3.438, 0.471, 16.312], [9.424, 6.129, 14.022], [6.234, 0.448, 16.406], [10.388, 0.185, 21.095], [0.953, -0.517, 15.619], [10.458, 7.521, 17.157], [2.624, 0.157, 13.425]]}, "run_times": ["melt and quench of 2 cells with the learned potential PET-MAD, 64 runs (171 atoms): 2,789 to 5,677 s each on 4 vCPUs (AMD EPYC, Intel Xeon).", "r²SCAN relaxation, 128 runs (171 atoms): 146 to 1,477 s each on 16 vCPUs (AMD EPYC, Intel Xeon).", "HSE06 single point, 4 runs (171 atoms): 483 to 1,180 s each on 16 vCPUs (AMD EPYC, Intel Xeon)."]}